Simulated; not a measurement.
{"formula": "C22H18CuEr2N2O18", "space_group": "P-1", "property": "Bader charges", "method": {"name": "r²SCAN+rVV10, with Bader's analysis of the density", "program": "our DFT code", "known_error": "In our tests on ten compounds of lanthanides with 4f in the core, our DFT code's charge on the lanthanide was 0.03 to 0.08 e higher than VASP's, and no other element's differed by more."}, "notes": ["Sites are numbered by element in the order of the structure's list, and are given only where an element's atoms differ by 0.05 e or more.", "A Bader charge is not an oxidation state: in a salt it's usually smaller, and in an alloy it also counts how the atoms share the space.", "Our own script averages the atoms' charges, and gives any maximum of the density on a bond between two like atoms of a non-metal or metalloid to those atoms.", "The remaining notes are on the crystal's structure and ground state.", "Er is calculated as trivalent, with its 4f electrons held in the core, so their moment and levels are left out. Its PAW file is pslibrary's, regenerated with an added f projector that was set by agreement with VASP.", "r²SCAN binds monovalent Cu in oxides too weakly against divalent Cu and the metal, by about 0.1 eV for each Cu atom in our test against measurement. So it makes Cu₂O unstable against CuO and Cu, though the real one is stable.", "Without a U, the gap in r²SCAN+rVV10 of a compound with moments on an open d shell can be several times too narrow.", "r²SCAN+rVV10 can choose the wrong magnetic order, or give one to a crystal that really has none."], "caution": "The crystal's structure or ground state is in some doubt; see the notes after the results.", "values": {"mean_charges_e": {"N": -1.33, "H": 0.22, "Er": 2.3, "Cu": 1.21, "C": 0.72, "O": -1.27}, "charges_of_unlike_sites_e": {"H1": 0.05, "H2": 0.11, "H3": 0.64, "H4": 0.06, "H5": 0.64, "H6": 0.06, "H7": 0.07, "H8": 0.13, "H9": 0.16, "C1": 0.02, "C2": 1.67, "C3": 0.54, "C4": 0.0, "C5": 1.78, "C6": 1.76, "C7": 0.02, "C8": 1.67, "C9": 0.51, "C10": -0.02, "C11": 0.0, "O1": -1.25, "O2": -1.29, "O3": -1.28, "O4": -1.2, "O5": -1.28, "O6": -1.3, "O7": -1.26, "O8": -1.32, "O9": -1.28}, "mean_basin_volumes_Å3": {"N": 12.4, "H": 5.1, "Er": 12.2, "Cu": 10.1, "C": 7.8, "O": 15.9}}, "structure": {"cell": {"a": 6.474, "b": 8.035, "c": 12.652, "alpha": 101.35, "beta": 88.28, "gamma": 103.94}, "sites": [["N", "2i", 0.2045, 0.8924, 0.0528], ["H", "2i", -0.0016, 0.9393, 0.3867], ["H", "2i", 0.0637, 0.6379, 0.9859], ["H", "2i", 0.0826, 0.2117, 0.3072], ["H", "2i", 0.1313, 0.8425, 0.2788], ["H", "2i", 0.1295, 0.3047, 0.4306], ["H", "2i", 0.2137, 0.8622, 0.5211], ["H", "2i", 0.3839, 0.9657, 0.4301], ["H", "2i", 0.339, 0.5206, 0.0659], ["H", "2i", 0.3583, 0.2669, 0.829], ["Er", "2i", 0.454, 0.5858, 0.6489], ["Cu", "1a", 0, 0, 0], ["C", "2i", 0.0769, 0.8322, 0.3601], ["C", "2i", 0.09, 0.3357, 0.6467], ["C", "2i", 0.1955, 0.7219, 0.036], ["C", "2i", 0.2598, 0.8485, 0.4368], ["C", "2i", 0.2921, 0.9215, 0.7733], ["C", "2i", 0.3488, 0.1947, 0.1169], ["C", "2i", 0.3497, 0.6597, 0.0788], ["C", "2i", 0.3574, 0.6941, 0.4089], ["C", "2i", 0.3619, 0.0095, 0.1132], ["C", "2i", 0.4761, 0.0428, 0.8416], ["C", "2i", 0.4831, 0.2215, 0.8615], ["O", "2i", 0.1089, 0.9294, 0.8019], ["O", "2i", 0.1212, 0.4142, 0.5673], ["O", "2i", 0.2069, 0.3958, 0.7303], ["O", "2i", 0.2067, 0.2157, 0.0576], ["O", "2i", 0.1944, 0.2578, 0.3635], ["O", "2i", 0.3356, 0.827, 0.6865], ["O", "2i", 0.3406, 0.6051, 0.3156], ["O", "2i", 0.4645, 0.6544, 0.4806], ["O", "2i", 0.4776, 0.3187, 0.1734]], "relaxed_in": "r²SCAN+rVV10", "starting_structure": "a measured one from the Crystallography Open Database"}, "ground_state": {"method": "r²SCAN+rVV10", "program": "our DFT code", "energy_above_hull_meV_per_atom": 156, "magnetic_order_without_4f_moments": "ferromagnetic", "kind_of_order_is_decided_in_this_method": false}, "notes_on_the_results": {"notes": ["The basins leave out 3% of the cell, where the density is under 0.001 electrons per bohr³.", "The remaining notes are on the crystal's structure and ground state.", "The crystal's relaxation moved far from the starting structure.", "The magnetic order is undecided, since the lowest states are too close to rank with confidence."]}, "run_times": {"this_property": ["Our DFT code, r²SCAN+rVV10 single point with Bader charges (63 atoms, 72 k-points, spin-polarised): 2.5 min on 16 vCPUs (AMD EPYC)."]}}